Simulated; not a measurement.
{"formula": "C13H19AlCl2N2", "space_group": "C2/c", "property": "Bader charges", "method": {"name": "r²SCAN+rVV10, with Bader's analysis of the density", "program": "our DFT code", "known_error": "In our tests on over 100 crystals, our DFT code's and VASP's mean charges of an element differed by 0.01 e in the median, and by about 0.3 e at most, in perchlorates, where our DFT code's match a calculation with all the electrons."}, "notes": ["Sites are numbered by element in the order of the structure's list, and are given only where an element's atoms differ by 0.05 e or more.", "A Bader charge is not an oxidation state: in a salt it's usually smaller, and in an alloy it also counts how the atoms share the space.", "Our own script averages the atoms' charges, and gives any maximum of the density on a bond between two like atoms of a non-metal or metalloid to those atoms.", "The remaining notes are on the crystal's structure and ground state.", "In a crystal of molecules, the gap in r²SCAN+rVV10 was typically 35 to 45% narrower than by G₀W₀ in our tests."], "values": {"mean_charges_e": {"N": -1.51, "H": 0.03, "Al": 2.47, "C": 0.13, "Cl": -0.83}, "charges_of_unlike_sites_e": {"H1": 0.08, "H2": 0.05, "H3": 0.07, "H4": 0.01, "H5": 0.03, "H6": 0.01, "H7": 0.0, "H8": 0.01, "H9": 0.01, "H10": 0.03, "C1": 1.12, "C2": -0.03, "C3": -0.03, "C4": -0.03, "C5": -0.03, "C6": 0.41, "C7": -0.01, "C8": -0.03}, "mean_basin_volumes_Å3": {"N": 14.5, "H": 7.2, "Al": 4.6, "C": 9.8, "Cl": 37.8}}, "structure": {"cell": {"a": 13.049, "b": 10.959, "c": 11.649, "beta": 113.5}, "sites": [["N", "8f", 0.067, 0.0102, 0.2148], ["H", "4e", 0, 0.5656, 0.25], ["H", "8f", 0.0425, 0.4532, 0.4475], ["H", "8f", 0.0398, 0.2275, 0.4476], ["H", "8f", 0.1209, 0.0351, 0.5226], ["H", "8f", 0.1485, 0.146, 0.1577], ["H", "8f", 0.1621, 0.3983, 0.6835], ["H", "8f", 0.2133, 0.1209, 0.6526], ["H", "8f", 0.2149, 0.4762, 0.1276], ["H", "8f", 0.2436, 0.1268, 0.3896], ["H", "8f", 0.2638, 0.0051, 0.0957], ["Al", "4e", 0, 0.8705, 0.25], ["C", "4e", 0, 0.0793, 0.25], ["C", "4e", 0, 0.2136, 0.25], ["C", "4e", 0, 0.4669, 0.25], ["C", "8f", 0.0225, 0.2771, 0.3614], ["C", "8f", 0.0232, 0.4037, 0.3609], ["C", "8f", 0.1665, 0.0554, 0.2004], ["C", "8f", 0.1926, 0.0292, 0.6124], ["C", "8f", 0.2358, 0.4342, 0.6724], ["Cl", "8f", 0.1011, 0.2392, 0.9038]], "relaxed_in": "r²SCAN+rVV10", "starting_structure": "a measured one from the Crystallography Open Database"}, "ground_state": {"method": "r²SCAN+rVV10", "program": "our DFT code", "energy_above_hull_meV_per_atom": 137, "magnetic_order": "none"}, "notes_on_the_results": {"notes": ["The basins leave out 2% of the cell, where the density is under 0.001 electrons per bohr³.", "The remaining notes are on the crystal's structure and ground state.", "Its volume ends 6% smaller than in the measured structure from which it began. The calculation leaves out thermal and zero-point expansion."]}, "run_times": {"this_property": ["Our DFT code, r²SCAN+rVV10 single point with Bader charges (74 atoms, 60 k-points): 25 s on 16 vCPUs (AMD EPYC)."]}}